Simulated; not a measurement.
{"formula": "Mn(SO2)2(AsF6)2", "space_group": "Fdd2", "property": "refractive index and optical absorption", "method": {"name": "r²SCAN+U by independent particles, moved to HSE06's gap, without excitons, local fields, phonons or spin–orbit coupling", "program": "dft", "known_error": "We have no test on magnets, and in our tests on 54 other crystals with direct gaps over 1.2 eV, it missed the refractive index measured below the gap by 3% on average."}, "notes": ["In a magnet one shift for all transitions is crude, and those within an ion's own shell, which colour many such crystals, are missing.", "The onsets share the error of HSE06's gap. We have no test on such salts of divalent manganese, and in our tests on ten ionic halides without moments, to which it gave 4 to 6 eV, HSE06 was 1.1 to 2.6 eV narrower than the measured band gap.", "The remaining notes are on the crystal's structure and ground state.", "In our tests on five chlorides and bromides, the gap in r²SCAN with a U was up to 1.5 eV too narrow. We have tested no fluoride, whose gap may be several eV too narrow.", "r²SCAN+U can choose the wrong magnetic order, or give one to a crystal that really has none."], "structure": {"cell": {"a": 15.06, "b": 18.086, "c": 9.063}, "sites": [["Mn", "8a", 0, 0, 0.0061], ["As", "16b", 0.0893, 0.1927, 0.946], ["S", "16b", 0.0943, 0.1536, 0.4628], ["O", "16b", 0.0649, 0.1054, 0.3477], ["O", "16b", 0.0871, 0.4571, 0.6728], ["F", "16b", 0.0033, 0.2031, 0.0699], ["F", "16b", 0.0168, 0.1834, 0.802], ["F", "16b", 0.0708, 0.4278, 0.0846], ["F", "16b", 0.0838, 0.0951, 0.9812], ["F", "16b", 0.0854, 0.4486, 0.3491], ["F", "16b", 0.0964, 0.2873, 0.9234]], "relaxed_in": "r²SCAN+U (U = 1.7 eV on Mn)", "starting_structure": "a measured one from the Crystallography Open Database"}, "values": {"refractive_index_at_long_wavelengths": 1.5, "electronic_permittivity": 2.25, "refractive_index_at_589_nm": 1.51, "refractive_index_at_589_nm_by_polarisation": {"along a": 1.52, "along b": 1.54, "along c": 1.48}, "birefringence_at_long_wavelengths": 0.056, "birefringence_at_589_nm": 0.062, "abbe_number": 47, "onset_of_direct_absorption_at_1_per_μm_eV": 4.36, "onset_above_band_gap_eV": 0.07, "onset_of_direct_absorption_at_10_per_μm_eV": 5.42, "direct_absorption_at_589_nm_per_μm": 0, "efficiency_of_an_ideal_solar_cell_0.5_μm_thick_by_direct_absorption_percent": 0.0}, "ground_state": {"method": "r²SCAN+U", "program": "dft", "energy_above_hull_meV_per_atom": 27, "magnetic_order": "antiferromagnetic"}, "notes_on_the_results": {"notes": ["Every transition is moved up by 1.27 eV, which makes the least direct gap 4.29 eV, as in HSE06. That is also its band gap.", "The transition across r²SCAN+U's least direct gap, at Γ, is forbidden or nearly so: its Kane energy 2|p|²/m is under 0.01 eV. The first transition at that point whose mean Kane energy is 1 eV or more lies 2.45 eV higher.", "The polarisations' onsets lie close together: their spread, from where one reaches 1 per μm to where all do, is 0.05 eV.", "Up to 11 eV, the mean ε₂, smoothed, has peaks of 0.78 at 5.7 eV, 2.4 at 6.8 eV, 1.5 at 9.8 eV and 1.0 at 10.3 eV."]}, "run_times": {"this_property": ["HSE06 single point with band energies (42 atoms, 12 k-points, bands at 3 k-points, spin-polarised): 2.2 min on 32 vCPUs (AMD EPYC).", "r²SCAN+U single point with independent-particle optics, 2 runs (42 atoms, 60 k-points, spin-polarised): 3.0 min (1 k-point for the optics, 77 empty bands) and 52 min (140 empty bands) on 16 vCPUs (AMD EPYC).", "Together these used 16 vCPU-hours."]}}